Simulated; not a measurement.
{"formula": "CaZn3V4O12", "space_group": "P-1", "property": "relaxed structure and formation energy", "method": {"name": "r²SCAN+U (U = 1 eV on V)", "program": "dft", "known_error": "On oxides and halides with a U in our tests, it missed measured formation enthalpies by 0.03 eV per atom and volumes by 1% on average. Its competing phases and elements may have used any of our builds. Put on one zero, their energies agreed within 0.13 meV per atom in nine of ten, but about one magnetic run in fifty ended in another state."}, "notes": ["A learned potential took the relaxation's first steps, and DFT finished it. No distortion of lower symmetry was looked for, except any that an order of spins or orbitals brings, so the crystal may be unstable against one.", "The hull is built from a list of measured and predicted phases of these elements, in the same method. Most of those were relaxed by a learned potential and then loosely by DFT, which in a few left the potential's cell as it was.", "The energies of the metals with a U, and of O₂, F₂ and Cl₂, each have a shift that is fitted to measured formation enthalpies.", "A label such as Zn1 counts that element's sites, in the structure's order.", "The crystal's structure is within 0.1 Å of space group R-3.", "The formation energy is relative to fcc Ca, hcp Zn, V's fitted energy and O₂'s fitted energy.", "Our list of phases has no other structure of this formula, so none was compared.", "In our tests on six oxides and oxyhalides of Ti or V with one d electron, the gap in r²SCAN with a U was 0.1 to 0.7 eV too narrow in three, but about 0.8 too wide in the three whose measured gaps are only 0.1 to 0.2 eV.", "r²SCAN+U can choose the wrong magnetic order, or give one to a crystal that really has none.", "A U can give moments to a compound with one d electron that really has none, as it does the metal SrVO₃, and VO₂, whose ions really pair.", "With a U, an order of the d orbitals can distort a crystal far more than it really does."], "caution": "Some of these results are doubtful; see the notes after them.", "values": {"formation_energy_eV_per_atom": -2.32, "energy_above_hull_meV_per_atom": 67, "band_gap_eV": 0.69, "gap_is_direct": false, "least_direct_gap_eV": 0.78, "density_g_per_cm3": 5.28, "volume_Å3_per_atom": 9.94, "magnetic_order": "ferromagnetic", "kind_of_order_is_decided_in_this_method": true, "net_moment_μB_per_formula_unit": 4.0, "dimensions_of_bonding": 3, "is_polar": false, "nearest_neighbours_Å": {"V–O": 1.86, "Zn–O": 1.96, "Ca–O": 2.58}, "neighbours": {"Ca": "12 O (4 at 2.58, 4 at 2.60 and 4 at 2.61 Å) [CaO₁₂ icosahedron]", "Zn1, Zn2 and Zn3": "8 O (4 at 1.96 to 2.06 and 4 at 2.69 to 2.77 Å) [4 more O at 3.15 to 3.23 Å]", "V1, V2, V3 and V4": "6 O at 1.86 to 1.99 Å [VO₆ octahedron]", "O1, O2, O3, O4, O5 and O6": "2 V at 1.86 to 1.99 Å, 2 Zn (1 at 1.96 to 2.06 and 1 at 2.69 to 2.77 Å) and 1 Ca at 2.58 to 2.61 Å"}, "shortest_distances_of_other_pairs_Å": {"Ca–V": 3.18, "Zn–V": 3.18, "Ca–Zn": 3.67, "Zn–Zn": 3.67, "V–V": 3.67}, "lowest_mixture_of_other_formulas": [{"formula": "ZnV2O4", "space_group": "I4_1/a", "share_of_atoms": 0.35, "formation_energy_eV_per_atom": -2.34, "structure_is_from": "the Materials Project"}, {"formula": "Zn3V2O8", "space_group": "Cmce", "share_of_atoms": 0.325, "formation_energy_eV_per_atom": -2.085, "structure_is_from": "the Materials Project"}, {"formula": "Ca2V2O7", "space_group": "P-1", "share_of_atoms": 0.275, "formation_energy_eV_per_atom": -2.925, "structure_is_from": "the Materials Project"}, {"formula": "ZnO", "space_group": "P6_3mc", "share_of_atoms": 0.05, "formation_energy_eV_per_atom": -1.71, "structure_is_from": "the Materials Project"}], "energy_above_that_mixture_meV_per_atom": 67}, "structure": {"cell": {"a": 6.355, "b": 6.359, "c": 6.374, "alpha": 109.54, "beta": 109.45, "gamma": 109.22}, "sites": [["Ca", "1a", 0, 0, 0], ["Zn", "1e", 0.5, 0.5, 0], ["Zn", "1f", 0.5, 0, 0.5], ["Zn", "1g", 0, 0.5, 0.5], ["V", "1b", 0, 0, 0.5], ["V", "1c", 0, 0.5, 0], ["V", "1d", 0.5, 0, 0], ["V", "1h", 0.5, 0.5, 0.5], ["O", "2i", 0.1063, 0.2888, 0.7994], ["O", "2i", 0.185, 0.4822, 0.3021], ["O", "2i", 0.1995, 0.8907, 0.7101], ["O", "2i", 0.2887, 0.7977, 0.1042], ["O", "2i", 0.3033, 0.181, 0.4834], ["O", "2i", 0.4808, 0.3034, 0.1828]], "relaxed_in": "r²SCAN+U (U = 1 eV on V)", "before_relaxation": {"source": "a calculated one from the Open Quantum Materials Database", "space_group": "Im-3", "cell": {"a": 7.388}, "sites": [["Ca", "2a", 0, 0, 0], ["Zn", "6b", 0, 0.5, 0.5], ["V", "8c", 0.25, 0.25, 0.25], ["O", "24g", 0, 0.1857, 0.2993]]}}, "notes_on_the_results": {"notes": ["The crystal's relaxation began in space group Im-3 with 20 atoms in the primitive cell, and didn't keep that symmetry.", "Through its 12 O, Ca shares faces with 8 V, edges with 6 Zn, and corners with 12 Zn. Through its 8 O, each Zn shares edges with 2 Ca, 4 Zn and 8 V, and corners with 4 Ca. Through its 6 O, each V shares faces with 2 Ca, edges with 6 Zn, and corners with 6 V (V–O–V 142 to 147°).", "Occupations of the d shells' natural orbitals, out of 1 for each spin, with U = 1 eV on V: V3, majority 0.95, 0.36, 0.30, 0.28, 0.26 and minority 0.31, 0.27, 0.19, 0.17, 0.11; V4, majority 0.96, 0.35, 0.33, 0.27, 0.22 and minority 0.30, 0.29, 0.18, 0.16, 0.12; V1, majority 0.94, 0.36, 0.30, 0.28, 0.26 and minority 0.31, 0.27, 0.19, 0.17, 0.12; V2, majority 0.93, 0.36, 0.31, 0.28, 0.27 and minority 0.31, 0.27, 0.19, 0.18, 0.12.", "The electrons with a U may settle in several states, and this is the lowest that a search found in this cell. The orbitals with a U have less symmetry than the starting structure, and the atoms were free to follow.", "The band gap is indirect, from a point near k = (0.1, 0.19, −0.05) to the zone-boundary point k = (0.5, 0.5, −0.5). Both edges of the gap belong to the majority spin. The least direct gap within one spin lies at a point near k = (0.18, 0.14, −0.11). Here k is in the reciprocal axes of the conventional cell."]}, "run_times": {"relaxation_and_ground_state": ["The learned potential PET-OMat, first guess at the structure, which DFT may not use (20 atoms): 9 s on 4 vCPUs (AMD EPYC).", "r²SCAN+U single point (20 atoms, 4×4×4 k-mesh, spin-polarised): 24 s on 4 vCPUs (AMD EPYC).", "r²SCAN+U search for the lowest filling of the orbitals, 3 runs (20 atoms, spin-polarised, light settings): from 23 s (18 k-points) to 8.7 min (3×3×3 k-mesh) on 4 vCPUs (AMD EPYC), summing to 11 min.", "r²SCAN+U single point, 5 runs (20 atoms, spin-polarised): from 14 s (3×3×3 k-mesh, light settings) to 70 s (4×4×4 k-mesh) on 4 vCPUs (AMD EPYC), summing to 2.6 min.", "r²SCAN+U single point, 46 runs: from 8 s (20 atoms, 96 k-points, light settings) to 82 s (80 atoms, 32 k-points, spin-polarised, light settings) on 16 vCPUs (AMD EPYC), summing to 22 min.", "r²SCAN+U relaxation, 10 runs (spin-polarised): from 39 s (20 atoms, 6×6×6 k-mesh, 2 steps) to 8.2 min (80 atoms, 24 k-points, 10 steps) on 16 vCPUs (AMD EPYC), summing to 28 min.", "r²SCAN+U single point with band energies, 2 runs (20 atoms, 320 k-points, spin-polarised): 35 s (bands at 52 k-points) and 65 s (bands at 374 k-points) on 16 vCPUs (AMD EPYC).", "Together these used 15 vCPU-hours."]}}